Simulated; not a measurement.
{"formula": "VP4", "space_group": "C2/c", "property": "electric field gradients and quadrupole couplings", "method": {"name": "r²SCAN", "program": "dft", "known_error": "In our tests on 74 crystals, none a known magnet or with a U, 83 quadrupole couplings lay typically 10% from the measured ones, but small ones can be far off, and in four salts with nearly degenerate d orbitals Fe's Mössbauer splittings were mostly 1.6 to 3 times too large."}, "notes": ["The gradients are for atoms at rest. Vzz is the tensor's principal value of largest size. A coupling is the size of eQVzz/h, for the isotope's tabulated quadrupole moment Q (Stone, IAEA, INDC(NDS)-0833, 2021). A site's number counts its element's sites in the structure's order.", "The gradients are those of the magnetic state, whose order, uneven filling of the orbitals or slight distortion can give a site a gradient or an asymmetry that the structure's symmetry forbids. Where it makes a site's atoms differ, the largest is given. An NQR line leaves out the hyperfine field of that order, which would split it.", "The remaining notes are on the crystal's structure and ground state.", "A crystal with this formula and space group has been made, but this one began from another, predicted structure, and needn't have the same arrangement of atoms.", "r²SCAN can give a metal moments that are too large, or that the real one lacks, and can choose the wrong order."], "caution": "Some of these results are doubtful; see the notes after them.", "structure": {"cell": {"a": 5.285, "b": 11.087, "c": 11.179, "beta": 94.63}, "sites": [["V", "4c", 0.25, 0.25, 0], ["V", "4e", 0, 0.6155, 0.25], ["P", "8f", 0.0577, 0.4121, 0.5418], ["P", "8f", 0.0687, 0.0924, 0.5279], ["P", "8f", 0.1911, 0.2692, 0.2187], ["P", "8f", 0.1941, 0.0449, 0.7181]], "relaxed_in": "r²SCAN", "starting_structure": "a guess, made by putting other elements into another crystal's structure, and relaxing or resizing it with learned potentials"}, "values": {"sites": {"V1": {"Vzz_1e21_V_per_m2": 2.65, "asymmetry": 0.78, "Vzz_axis": "at 87° to its shortest bond (to P)", "isotope": "51V", "quadrupole_coupling_size_MHz": 3.34, "highest_NQR_line_MHz": 0.669}, "V2": {"Vzz_1e21_V_per_m2": 3.45, "asymmetry": 0.62, "Vzz_axis": "at 70° to its shortest bond (to P)", "isotope": "51V", "quadrupole_coupling_size_MHz": 4.34, "highest_NQR_line_MHz": 0.892}, "P1": {"Vzz_1e21_V_per_m2": 7.55, "asymmetry": 0.98}, "P2": {"Vzz_1e21_V_per_m2": -7.38, "asymmetry": 0.17}, "P3": {"Vzz_1e21_V_per_m2": -8.35, "asymmetry": 0.92}, "P4": {"Vzz_1e21_V_per_m2": -7.08, "asymmetry": 0.24}}}, "ground_state": {"method": "r²SCAN", "program": "dft", "energy_above_hull_meV_per_atom": 21, "magnetic_order": "ferrimagnetic"}, "notes_on_the_results": {"notes": ["By Löwdin's projections, V1's d orbitals hold 3.99 electrons, and dxy + dx²−y² − (dxz + dyz)/2 − dz² is +0.05, with z along the axis of Vzz; V2's d orbitals hold 4.12 electrons, and dxy + dx²−y² − (dxz + dyz)/2 − dz² is +0.17, with z along the axis of Vzz. These counts move charge from anions to cations, so they compare only between sites with like neighbours, and to about 0.03 electron. A positive imbalance makes Vzz more positive, but uneven p orbitals, which aren't counted, often outweigh it.", "At P1, P2, P3 and P4, a coarser mesh of k-points may change the gradient by up to a quarter, or by 0.04 × 10²¹ V/m² where it is small.", "Where the asymmetry is near 1, Vzz's sign and axis say little.", "The remaining notes are on the crystal's structure and ground state.", "The crystal lies 21 meV per atom above another structure of this formula, a measured one (COD 1536132) in space group C2/c too but with its atoms arranged differently."]}, "run_times": {"this_property": ["r²SCAN single point with electric field gradients, 2 runs (20 atoms, spin-polarised): 57 s (300 k-points) and 59 s (576 k-points) on 16 vCPUs (AMD EPYC).", "r²SCAN single point (20 atoms, 320 k-points, spin-polarised): 99 s on 16 vCPUs (AMD EPYC).", "Together these used 57 vCPU-minutes."]}}